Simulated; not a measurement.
{"material": "amorphous SiO₂/largely crystalline HfO₂ with an oxide layer of 50% Gd and 50% Ti", "family": "dipole layers between amorphous silica and largely crystalline hafnia", "design": {"dopant": "Gd", "codopant": "Ti", "share": 50}, "added_cations_1e14_per_cm2": {"Gd": 3.63, "Ti": 3.63}, "method": "Learned potentials made this structure. NEP89 quenched the two films, and PET-MAD relaxed them, and then, with every mass set to 25 u, melted the middle of the stack at 5000 K, held it at 3200 K for 4.5 ps, cooled it to 1400 K in 9 ps and then to 100 K, and relaxed it. r²SCAN in VASP at 420 eV (PAW, Γ point, dipole correction) then relaxed it for up to 12 steps, towards 0.12 eV/Å. Atoms tagged 0 stayed where the potentials put them, and those tagged 2 moved as one body. A threshold shift is the vacuum step of a blank, which is the same stack with a layer of HfO₂, less this stack's. The learned potential is poor for open 4f shells, so it melted Y in place of Gd, and only the DFT relaxation tells the two apart. There Gd is trivalent, with its 4f electrons held in the core, so their levels are left out of the gap. Our DFT code has no PAW file of Eu, Gd or Yb with 4f in the core, so VASP calculated these cells. The undoped ones are our DFT code's.", "check_against_measurements": "This method missed its check: for six elements, differences between mean shifts were 0.32 V off, where 0.25 was allowed and predicting no change gives 0.44. That supports a large change's direction, and not its size. The other quantities are unchecked. Measured with Gd alone, in other stacks: about −0.35 V from a cap of unknown dose, though +0.11 V without the gate's silicon overlayer (Caraveo-Frescas et al., Applied Physics Letters, 2012). Measured with Ti alone, in other stacks: about +0.25 V for 1 nm of its oxide (Maeng et al., Applied Physics Letters 96, 082905, 2010).", "limits": "There is no silicon channel, gate metal or fixed charge, and the layer was put at the interface by hand. The potentials have no explicit long-range electrostatics. PET-MAD's energies favour large dipoles more than r²SCAN's do, so it probably exaggerates differences between layers. The slab's free faces can set its gap. The melt's height is fixed by an assumed volume for each oxide, which the added thickness mostly repeats.", "note": "This is one small glass. Its step scatters from glass to glass by 0.6 to 1.2 V, depending on the layer, so only the mean of many is a prediction. A state's shares are of its weight inside VASP's PAW spheres, and another division would give other shares.", "zero_of_the_shifts": "The blank only adds HfO₂ to HfO₂, which should shift nothing, yet its vacuum step lies 0.26 ± 0.05 V from that of the stack with no layer, for an unknown cause. So the zero of these shifts is unsure by about that much, and those from the blank were mostly more negative than the measured ones.", "threshold_shift_of_all_cells_V": {"mean": -0.309, "standard_error": 0.072, "cells": 126, "mean_from_the_stack_with_no_layer": -0.04}, "r2SCAN": {"vacuum_step_hafnia_less_silica_eV": -1.904, "slab_gap_eV": 2.894, "highest_filled_state_shares": {"O": 0.89, "Si": 0.0, "Hf": 0.03, "Ti": 0.04, "Gd": 0.03}, "lowest_empty_state_shares": {"O": 0.08, "Si": 0.0, "Hf": 0.05, "Ti": 0.86, "Gd": 0.0}, "threshold_shift_V": 0.208, "largest_force_left_eV_per_angstrom": 0.171, "dopants": {"Gd": {"effective_coordination_number": 4.99, "oxygen_bond_angstrom": 2.273, "share_of_its_oxygens_on_Si": 0.33, "share_of_its_oxygens_on_Hf": 0.56}, "Ti": {"effective_coordination_number": 4.84, "oxygen_bond_angstrom": 1.925, "share_of_its_oxygens_on_Si": 0.16, "share_of_its_oxygens_on_Hf": 0.79}}, "Si_O_Si_bridges": 42, "oxygens_on_one_Si": 11, "O_O_bonds": 0}, "structure_from_the_learned_potentials": {"cell_angstrom": [10.5, 10.5, 29.0], "elements": "O O O O O Si Si O O O O O O O Si O O Si O O O Si Si Si Si O O Si O O O Si O Si O O O O O O O Si O O O Si O Si O O Si Si O O Si O Si O O Si Si O O O Si O Si O O Si O Si O O O O Hf Hf O Hf Hf O O O O O O O O Hf O O Hf Hf O Hf O Hf Hf O O O Hf O Hf Hf O Hf O Hf O O O O Hf O Hf Hf O Hf O Hf O Hf O O O O O O O O O O O O O O O Hf Hf Hf O O Ti O O Ti O O O O Gd Ti O Gd O Ti Gd O Gd O O O O O", "tags": "0001000011000001111000010111010011111001001001101011111011010011100111102112122122111112222121222111112112221121221212221112111222121122212121121111111111111111111111", "positions_angstrom": [[8.595, 2.858, 5.17], [7.49, 2.323, 7.48], [4.572, 2.184, 7.764], [2.898, 6.051, 12.727], [8.938, 7.068, 8.421], [7.246, 3.088, 6.071], [4.482, 1.883, 6.175], [7.182, 4.684, 6.354], [4.822, 4.573, 12.072], [4.17, 0.361, 9.691], [0.291, 10.341, 7.834], [3.583, 8.041, 5.718], [9.866, 8.601, 6.128], [5.073, 6.066, 6.282], [10.054, 2.414, 5.772], [8.965, 4.092, 8.877], [8.677, 5.98, 10.463], [4.158, 1.901, 9.312], [2.629, 2.399, 9.634], [5.875, 2.416, 5.491], [7.478, 7.368, 6.32], [3.532, 6.531, 6.322], [8.811, 2.454, 8.402], [3.823, 7.296, 13.331], [6.568, 6.095, 6.857], [6.807, 4.384, 10.558], [2.216, 9.172, 10.322], [1.776, 2.41, 11.0], [2.935, 6.519, 7.843], [0.713, 5.702, 9.135], [10.207, 0.818, 5.434], [3.209, 9.513, 6.306], [3.077, 5.124, 10.164], [8.676, 7.465, 16.528], [0.728, 9.069, 12.551], [2.56, 3.354, 12.096], [8.939, 1.166, 9.331], [2.65, 5.409, 5.508], [6.499, 6.269, 8.478], [5.159, 2.531, 10.387], [4.184, 0.282, 5.93], [2.167, 3.931, 6.049], [4.903, 4.232, 14.892], [8.343, 9.506, 7.947], [10.048, 2.59, 7.382], [7.054, 5.916, 10.066], [1.349, 9.266, 16.366], [9.527, 10.202, 8.844], [8.88, 2.097, 12.036], [0.786, 3.398, 5.346], [3.279, 4.796, 11.769], [0.982, 9.797, 11.169], [10.117, 9.626, 10.239], [4.783, 8.439, 9.748], [9.906, 3.236, 12.161], [2.064, 4.099, 7.684], [3.545, 9.408, 9.442], [0.383, 3.274, 10.88], [1.741, 9.798, 5.71], [9.583, 5.642, 9.146], [8.673, 8.107, 7.152], [3.147, 9.31, 7.908], [9.466, 7.4, 17.996], [5.274, 6.823, 13.92], [5.573, 8.377, 11.179], [3.262, 2.797, 5.645], [2.335, 5.307, 8.754], [6.333, 6.946, 11.062], [6.563, 9.552, 11.599], [5.855, 3.48, 11.501], [4.282, 8.332, 12.202], [0.245, 10.005, 6.244], [3.814, 2.696, 23.763], [4.855, 2.708, 20.182], [2.275, 9.783, 19.915], [1.372, 2.696, 23.824], [8.744, 0.946, 19.61], [2.522, 4.445, 23.398], [9.022, 7.945, 21.81], [8.363, 0.614, 15.971], [10.433, 6.194, 22.3], [9.062, 9.7, 23.76], [4.813, 6.251, 19.986], [4.152, 8.398, 18.019], [4.646, 6.266, 16.584], [2.025, 1.028, 18.107], [4.851, 0.819, 18.344], [9.062, 2.699, 23.762], [6.62, 2.697, 23.817], [2.521, 0.945, 23.397], [6.302, 0.948, 21.999], [7.503, 9.821, 20.083], [7.768, 4.447, 23.391], [3.396, 4.406, 19.788], [1.372, 9.693, 23.822], [10.435, 2.697, 22.294], [9.024, 0.953, 21.806], [0.832, 2.728, 18.261], [0.906, 9.88, 18.306], [10.157, 6.165, 20.126], [7.407, 4.64, 14.754], [6.826, 0.89, 14.743], [2.521, 7.944, 23.4], [7.586, 2.616, 19.771], [3.415, 0.992, 19.724], [5.183, 6.197, 22.29], [6.297, 4.448, 22.0], [7.768, 7.946, 23.392], [7.263, 6.631, 16.515], [6.008, 2.631, 18.392], [3.774, 0.948, 21.812], [9.914, 4.547, 18.036], [6.621, 6.198, 23.815], [3.814, 9.7, 23.769], [8.507, 7.958, 19.742], [3.773, 7.951, 21.813], [3.281, 7.988, 19.78], [7.771, 0.948, 23.389], [1.05, 0.946, 22.008], [10.437, 9.695, 22.293], [1.899, 4.512, 18.379], [8.628, 4.443, 19.616], [7.568, 6.192, 19.898], [5.184, 2.697, 22.291], [4.486, 4.162, 18.114], [7.056, 4.464, 18.202], [10.094, 2.662, 20.016], [1.048, 4.448, 22.012], [1.374, 6.194, 23.83], [3.817, 6.197, 23.766], [10.048, 9.639, 19.921], [6.622, 9.698, 23.818], [6.766, 8.133, 18.49], [9.317, 0.068, 14.284], [9.019, 4.453, 21.807], [3.77, 4.451, 21.81], [9.062, 6.196, 23.771], [1.109, 3.254, 16.299], [1.05, 7.941, 22.011], [2.843, 7.809, 16.533], [5.183, 9.698, 22.294], [5.998, 6.186, 18.283], [9.95, 0.93, 17.882], [6.299, 7.948, 22.001], [5.917, 5.718, 15.153], [8.478, 2.604, 15.754], [2.956, 7.958, 14.53], [6.597, 2.902, 14.879], [9.651, 6.846, 15.377], [2.294, 2.684, 19.914], [2.268, 6.183, 20.016], [8.592, 9.06, 16.27], [0.107, 8.832, 14.552], [6.072, 9.826, 18.81], [5.825, 2.546, 16.422], [7.598, 0.544, 12.732], [7.312, 0.69, 17.998], [0.844, 6.095, 18.651], [9.698, 4.415, 15.54], [1.783, 6.167, 16.545], [3.11, 4.396, 16.317], [10.182, 4.124, 13.402], [4.859, 9.64, 20.224], [1.605, 7.871, 18.445], [6.382, 2.606, 12.769], [1.364, 0.908, 11.435]]}, "structure_after_r2SCAN": {"cell_angstrom": [10.5, 10.5, 29.0], "elements": "O O O O O Si Si O O O O O O O Si O O Si O O O Si Si Si Si O O Si O O O Si O Si O O O O O O O Si O O O Si O Si O O Si Si O O Si O Si O O Si Si O O O Si O Si O O Si O Si O O O O Hf Hf O Hf Hf O O O O O O O O Hf O O Hf Hf O Hf O Hf Hf O O O Hf O Hf Hf O Hf O Hf O O O O Hf O Hf Hf O Hf O Hf O Hf O O O O O O O O O O O O O O O Hf Hf Hf O O Ti O O Ti O O O O Gd Ti O Gd O Ti Gd O Gd O O O O O", "tags": "0001000011000001111000010111010011111001001001101011111011010011100111102112122122111112222121222111112112221121221212221112111222121122212121121111111111111111111111", "positions_angstrom": [[8.595, 2.858, 5.17], [7.49, 2.323, 7.48], [4.572, 2.184, 7.764], [2.747, 5.986, 12.624], [8.938, 7.068, 8.421], [7.246, 3.088, 6.071], [4.482, 1.883, 6.175], [7.182, 4.684, 6.354], [4.769, 4.548, 12.049], [4.203, 0.299, 9.698], [0.291, 10.341, 7.834], [3.583, 8.041, 5.718], [9.866, 8.601, 6.128], [5.073, 6.066, 6.282], [10.054, 2.414, 5.772], [8.961, 4.095, 8.879], [8.64, 5.976, 10.457], [4.1, 1.834, 9.279], [2.54, 2.254, 9.585], [5.875, 2.416, 5.491], [7.478, 7.368, 6.32], [3.532, 6.531, 6.322], [8.811, 2.454, 8.402], [3.635, 7.227, 13.272], [6.568, 6.095, 6.857], [6.803, 4.31, 10.554], [2.166, 9.168, 10.314], [1.704, 2.324, 10.961], [2.935, 6.519, 7.843], [0.707, 5.7, 9.15], [10.207, 0.818, 5.434], [3.209, 9.513, 6.306], [3.09, 5.039, 10.125], [8.125, 7.186, 16.407], [0.619, 8.985, 12.526], [2.504, 3.279, 12.033], [8.94, 1.163, 9.322], [2.65, 5.409, 5.508], [6.499, 6.269, 8.478], [5.046, 2.559, 10.329], [4.184, 0.282, 5.93], [2.167, 3.931, 6.049], [4.46, 3.973, 14.712], [8.343, 9.506, 7.947], [10.048, 2.59, 7.382], [7.022, 5.855, 10.058], [0.805, 8.885, 16.23], [9.527, 10.202, 8.844], [8.732, 2.045, 11.923], [0.786, 3.398, 5.346], [3.222, 4.723, 11.729], [0.922, 9.749, 11.173], [10.068, 9.594, 10.234], [4.67, 8.309, 9.726], [9.766, 3.174, 12.048], [2.064, 4.099, 7.684], [3.506, 9.371, 9.446], [0.313, 3.193, 10.827], [1.741, 9.798, 5.71], [9.573, 5.649, 9.144], [8.673, 8.107, 7.152], [3.147, 9.31, 7.908], [8.903, 7.178, 17.889], [5.043, 6.688, 13.899], [5.467, 8.24, 11.143], [3.262, 2.797, 5.645], [2.335, 5.307, 8.754], [6.225, 6.811, 11.071], [6.495, 9.407, 11.469], [5.776, 3.444, 11.453], [4.189, 8.268, 12.186], [0.245, 10.005, 6.244], [3.126, 2.332, 23.582], [4.195, 2.345, 20.017], [1.626, 9.386, 19.732], [0.684, 2.332, 23.643], [8.106, 0.596, 19.44], [1.834, 4.081, 23.217], [8.334, 7.581, 21.628], [7.872, 0.308, 15.882], [9.745, 5.83, 22.118], [8.374, 9.336, 23.579], [4.175, 5.895, 19.82], [3.573, 8.096, 17.874], [4.149, 5.948, 16.476], [1.379, 0.626, 17.968], [4.221, 0.489, 18.194], [8.374, 2.336, 23.581], [5.932, 2.333, 23.636], [1.832, 0.581, 23.216], [5.613, 0.584, 21.818], [6.846, 9.497, 19.925], [7.08, 4.083, 23.21], [2.771, 4.048, 19.607], [0.684, 9.33, 23.641], [9.747, 2.333, 22.112], [8.336, 0.589, 21.625], [0.247, 2.367, 18.093], [0.28, 9.465, 18.142], [9.516, 5.786, 19.997], [6.993, 4.37, 14.682], [6.41, 0.649, 14.585], [1.833, 7.58, 23.218], [6.954, 2.251, 19.611], [2.761, 0.613, 19.546], [4.495, 5.834, 22.108], [5.609, 4.084, 21.819], [7.08, 7.582, 23.21], [6.769, 6.271, 16.483], [5.387, 2.284, 18.239], [3.086, 0.584, 21.631], [9.335, 4.237, 17.907], [5.933, 5.834, 23.634], [3.126, 9.336, 23.588], [7.846, 7.65, 19.592], [3.084, 7.587, 21.631], [2.67, 7.619, 19.605], [7.083, 0.584, 23.208], [0.362, 0.582, 21.827], [9.748, 9.331, 22.112], [1.306, 4.2, 18.19], [8.008, 4.078, 19.449], [6.97, 5.843, 19.72], [4.496, 2.333, 22.109], [3.898, 3.807, 17.968], [6.455, 4.094, 18.071], [9.451, 2.302, 19.838], [0.36, 4.084, 21.831], [0.686, 5.831, 23.649], [3.129, 5.834, 23.585], [9.398, 9.284, 19.774], [5.934, 9.334, 23.636], [6.138, 7.781, 18.369], [8.924, -0.174, 14.242], [8.331, 4.089, 21.626], [3.082, 4.087, 21.628], [8.374, 5.832, 23.59], [0.565, 2.852, 16.179], [0.361, 7.577, 21.83], [2.352, 7.454, 16.344], [4.495, 9.334, 22.113], [5.428, 5.823, 18.16], [9.333, 0.545, 17.717], [5.611, 7.584, 21.819], [5.49, 5.429, 15.067], [7.98, 2.319, 15.685], [2.734, 7.86, 14.452], [6.178, 2.617, 14.785], [9.112, 6.576, 15.275], [1.662, 2.331, 19.701], [1.64, 5.82, 19.92], [7.939, 8.764, 16.128], [-0.344, 8.53, 14.366], [5.417, 9.482, 18.628], [5.262, 2.231, 16.28], [7.405, 0.455, 12.607], [6.697, 0.35, 17.829], [0.225, 5.738, 18.574], [9.255, 4.182, 15.418], [1.345, 5.804, 16.123], [2.612, 4.019, 16.091], [9.985, 4.061, 13.305], [4.19, 9.29, 20.058], [1.055, 7.447, 18.239], [6.211, 2.484, 12.69], [1.281, 0.852, 11.471]]}, "run_times": ["melt and quench of 2 cells with the learned potential PET-MAD, 64 runs (166 atoms): 3,699 to 5,642 s each on 4 vCPUs (AMD EPYC).", "r²SCAN relaxation in VASP, 128 runs (166 atoms): 1,316 to 18,866 s each on 16 vCPUs (AMD EPYC, Intel Xeon).", "HSE06 single point in VASP, 4 runs (166 atoms): 1,279 to 2,992 s each on 16 vCPUs (AMD EPYC, Intel Xeon)."]}